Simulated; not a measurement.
{"formula": "GdMgCuAs2", "space_group": "P3m1", "property": "Bader charges", "method": {"name": "r²SCAN, with Bader's analysis of the density", "program": "our DFT code", "known_error": "In our tests on over 100 crystals, our DFT code's and VASP's mean charges of an element differed by 0.01 e in the median, and by about 0.3 e at most, in perchlorates, where our DFT code's match a calculation with all the electrons."}, "notes": ["Sites are numbered by element in the order of the structure's list, and are given only where an element's atoms differ by 0.05 e or more.", "A Bader charge is not an oxidation state: in a salt it's usually smaller, and in an alloy it also counts how the atoms share the space.", "Our own script averages the atoms' charges, and gives any maximum of the density on a bond between two like atoms of a non-metal or metalloid to those atoms.", "The remaining notes are on the crystal's structure and ground state.", "r²SCAN can choose the wrong magnetic order, or give one to a crystal that really has none."], "caution": "The crystal's structure or ground state is in some doubt; see the notes after the results.", "values": {"mean_charges_e": {"Gd": 1.7, "Mg": 1.62, "Cu": 0.09, "As": -1.71}, "charges_of_unlike_sites_e": {"As1": -1.42, "As2": -1.99}, "mean_basin_volumes_Å3": {"Gd": 17.6, "Mg": 6.2, "Cu": 16.7, "As": 31.8}}, "structure": {"cell": {"a": 4.174, "c": 6.907}, "sites": [["Gd", "1a", 0, 0, 0], ["Mg", "1b", "1/3", "2/3", 0.4006], ["Cu", "1c", "2/3", "1/3", 0.6673], ["As", "1b", "1/3", "2/3", 0.7696], ["As", "1c", "2/3", "1/3", 0.2617]], "relaxed_in": "r²SCAN", "starting_structure": "a calculated one, made by putting other elements into a structure from the Materials Project or the Crystallography Open Database and relaxing it with the learned potential PET-OMat"}, "ground_state": {"method": "r²SCAN", "program": "our DFT code", "energy_above_hull_meV_per_atom": 10, "magnetic_order": "antiferromagnetic", "kind_of_order_is_decided_in_this_method": false}, "notes_on_the_results": {"notes": ["The remaining notes are on the crystal's structure and ground state.", "The magnetic order is undecided, since the lowest states are too close to rank with confidence.", "The gap depends on the order: in r²SCAN and on the same k-points, another state, with a net moment of 7.0 μB per formula unit, has a gap that is 0.29 eV narrower.", "At its size, the gap in r²SCAN is typically 20 to 40% too narrow, by our tests, and can be under half the real one."]}, "run_times": {"this_property": ["Our DFT code, r²SCAN single point with Bader charges (10 atoms, 288 k-points, spin-polarised): 23 s on 16 vCPUs (AMD EPYC)."]}}